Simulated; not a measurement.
{"formula": "Na4In3GaO8", "space_group": "R-3m", "property": "effective masses", "method": {"name": "r²SCAN without spin–orbit coupling or phonons, as the bare bands' conductivity masses, averaged over each edge's carriers at 300 K", "program": "The DFT code and BoltzTraP2 26.3.1", "known_error": "We have no test on bands as narrow as its holes', whose masses depend strongly on the functional, and whose real carriers often hop as small polarons, while in our tests the electrons' masses of 12 semiconductors were 8% off HSE06's."}, "notes": ["A carrier's mass is the harmonic mean over directions.", "The distance to the next band is the least at one k-point, among the states within 0.1 eV of the edge.", "Values are capped at 50 mₑ. A heavier mass is only rough, and the interpolation's noise can make it far too light.", "The calculated cell is nearly 4 copies of a smaller one. That folds the bands, so the next band can be the same one, brought from another wavevector.", "The remaining notes are on the crystal's structure and ground state.", "The gap in r²SCAN is typically 20 to 30% too narrow, by our tests."], "values": {"electron_mass_mₑ": 0.31, "electron_masses_by_direction_mₑ": {"in the ab plane": 0.29, "along c": 0.37}, "electron_density_of_states_mass_mₑ": 0.31, "effective_density_of_conduction_states_at_300_K_per_cm3": 4.3e+18, "distance_to_the_next_conduction_band_eV": 3.68, "hole_mass_mₑ": 3.7, "hole_masses_by_direction_mₑ": {"in the ab plane": 2.5, "along c": "over 50"}, "hole_density_of_states_mass_mₑ": 11, "effective_density_of_valence_states_at_300_K_per_cm3": 9.2e+20, "distance_to_the_next_valence_band_eV": 0.0}, "structure": {"cell": {"a": 6.359, "c": 16.231}, "sites": [["Na", "3a", 0, 0, 0], ["Na", "9e", 0.5, 0, 0], ["In", "9d", 0.5, 0, 0.5], ["Ga", "3b", 0, 0, 0.5], ["O", "6c", 0, 0, 0.2388], ["O", "18h", 0.1579, 0.8421, 0.5692]], "relaxed_in": "r²SCAN", "starting_structure": "a calculated one from the Alexandria database"}, "ground_state": {"method": "r²SCAN", "program": "dft", "energy_above_hull_meV_per_atom": 28, "magnetic_order": "none"}, "notes_on_the_results": {"notes": ["Holes: 2.51 mₑ in the ab plane and 60 along c, with a harmonic mean of 3.69. Their density-of-states mass, with all bands and valleys, is 11.0 mₑ. At the edge's own wavevector, the next band lies 0.04 eV lower. Among the states within 0.1 eV of the edge, that vertical distance falls to zero."]}, "run_times": {"this_property": ["r²SCAN single point with band energies, 2 runs (16 atoms, 4×4×4 k-mesh): 7 s (bands at 44 k-points) and 12 s (bands at 34 k-points) on 4 vCPUs.", "r²SCAN single point with band energies, 4 runs (16 atoms, 4×4×4 k-mesh): from 6 s (bands at 253 k-points) to 33 s (bands at 320 k-points) on 16 vCPUs (Intel Xeon), summing to 73 s.", "BoltzTraP2, band interpolation and Boltzmann transport (16 atoms, 10 bands, 574 irreducible k-points): 22 s on 4 vCPUs (AMD EPYC).", "Together these used 22 vCPU-minutes."]}}